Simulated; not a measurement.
{"material": "amorphous Zr₀.₆Sn₀.₄O₂ on GaN", "family": "amorphous insulators on GaN and silicon carbide", "design": {"channel": "GaN", "host": "Zr", "guest": "Sn", "share": 0.4, "nitrogen": 0}, "what": "one periodic stack of amorphous Zr₀.₆Sn₀.₄O₂ and GaN(0001), with two interfaces", "formula": "Ga120Sn14Zr21H18N120O79", "method": "Quenched from the melt with the learned potential PET-MAD, and partly relaxed in r²SCAN with the channel's inner planes held. The barriers use this stack's line-up, HSE06 edges for the channel, and dielectric-dependent PBE0 edges for the vibrating glass. The channel is two mirrored halves, whose backs are capped with hydrogen and face each other across a gap.", "check_against_measurements": {"summary": "Barriers for holes were compared with 18 photoemission values from three groups, mostly of simple oxides on GaN. A change of insulator within one group's values was 0.63 eV off, against 1.03 eV for predicting no change, but among the metal oxides alone it was hardly better than predicting no change. Barriers for electrons failed the same check (1.6 eV off, no better than no change), and oxynitrides, the interface's own dipole and the other properties are unchecked.", "properties": {"barrier for holes": {"bar": "missed, with an error in a change of 0.63 eV, where 0.5 was allowed and predicting no change gives 1.03", "least_change_taken_as_resolved": "0.65 eV"}}, "failed": {"barrier for electrons": "an error in a change of 1.63 eV, against a bar of 0.50 and 1.60 for predicting no change"}}, "known_limit": "Against 12 measured cases on GaN and SiC, ten of this method's conduction edges were within about 0.8 eV, as often high as low. MgO's was about 3 eV too low, and that of an oxide of Al and Ti 1.5 eV too high. So a change in the barrier for electrons between insulators was no better than predicting none.", "caveats": ["By our own rule, a cell is partly crystallised if its cations' strongest Bragg peak is over half a perfect crystal's. Glassy ones have 0.15 to 0.4 of it, and some lie between.", "The hybrid's gaps of these glasses can miss those of real films by about 2 eV either way. Silica's is 9.9 eV against a measured 8.9 (Afanas'ev and Stesmans, 2000), and MgO's barriers on GaN are 2.3 eV for holes and 0.1 for electrons, against a measured 1.2 and 2.8 (Supardan and colleagues, 2019)."], "against_photoemission": "This very pair wasn't compared. In the check's ZrO₂ on GaN, the insulator's conduction edge over the channel's valence edge is 0.32 eV below one group's measured value, and the barrier for holes is 0.75 eV above one group's measured value. This design may miss by another amount.", "quench_ps": 13.8, "partly_crystallised": false, "strongest_bragg_peak_of_the_cations": 0.289, "barriers_ev": {"electrons": 0.704, "holes": 0.773}, "r2scan_gap_at_one_k_point_ev": 2.197, "largest_force_left_ev_angstrom": 0.113, "structure_from_learned_potential": {"lattice_angstrom": [[9.567, 5.524, 0.0], [-9.567, 5.524, 0.0], [0.0, 0.0, 44.807]], "sites_fractional": [["Ga", 0.0025, 0.4978, 0.6272], ["Ga", 0.1687, 0.8306, 0.6238], ["Ga", 0.0029, 0.9989, 0.6259], ["Ga", 0.166, 0.3294, 0.6291], ["Ga", 0.3386, 0.6673, 0.6262], ["Ga", 0.3376, 0.1687, 0.6257], ["Ga", 0.5039, 0.502, 0.6272], ["Ga", 0.6706, 0.8328, 0.6252], ["Ga", 0.5007, 0.0005, 0.6245], ["Ga", 0.6694, 0.3328, 0.625], ["Ga", 0.8373, 0.6675, 0.625], ["Ga", 0.8361, 0.1642, 0.6281], ["N", 0.1701, 0.6627, 0.6115], ["N", 0.334, 0.0012, 0.6109], ["N", 0.1698, 0.1663, 0.6124], ["N", 0.334, 0.4973, 0.6136], ["N", 0.5039, 0.8349, 0.6114], ["N", 0.5027, 0.3356, 0.6117], ["N", 0.6692, 0.666, 0.6112], ["N", 0.8366, 0.9999, 0.6119], ["N", 0.6706, 0.166, 0.6123], ["N", 0.8364, 0.4991, 0.6117], ["N", 0.0029, 0.8336, 0.6111], ["N", 0.0016, 0.3298, 0.6125], ["Ga", 0.1669, 0.6652, 0.5682], ["Ga", 0.3333, 0.0006, 0.5677], ["Ga", 0.167, 0.1671, 0.5687], ["Ga", 0.3329, 0.4989, 0.5692], ["Ga", 0.5004, 0.8333, 0.568], ["Ga", 0.5003, 0.3341, 0.5683], ["Ga", 0.6667, 0.6663, 0.5681], ["Ga", 0.8339, 0.0005, 0.5685], ["Ga", 0.6681, 0.1668, 0.5684], ["Ga", 0.8343, 0.4999, 0.5683], ["Ga", 0.0001, 0.8336, 0.5679], ["Ga", 0.0004, 0.3326, 0.5691], ["N", 0.0, 0.5, 0.5539], ["N", 0.1667, 0.8333, 0.5539], ["N", 0.0, 0.0, 0.5539], ["N", 0.1667, 0.3333, 0.5539], ["N", 0.3333, 0.6667, 0.5539], ["N", 0.3333, 0.1667, 0.5539], ["N", 0.5, 0.5, 0.5539], ["N", 0.6667, 0.8333, 0.5539], ["N", 0.5, 0.0, 0.5539], ["N", 0.6667, 0.3333, 0.5539], ["N", 0.8333, 0.6667, 0.5539], ["N", 0.8333, 0.1667, 0.5539], ["Ga", 0.0, 0.5, 0.5103], ["Ga", 0.1667, 0.8333, 0.5103], ["Ga", 0.0, 0.0, 0.5103], ["Ga", 0.1667, 0.3333, 0.5103], ["Ga", 0.3333, 0.6667, 0.5103], ["Ga", 0.3333, 0.1667, 0.5103], ["Ga", 0.5, 0.5, 0.5103], ["Ga", 0.6667, 0.8333, 0.5103], ["Ga", 0.5, 0.0, 0.5103], ["Ga", 0.6667, 0.3333, 0.5103], ["Ga", 0.8333, 0.6667, 0.5103], ["Ga", 0.8333, 0.1667, 0.5103], ["N", 0.1667, 0.6667, 0.496], ["N", 0.3333, 1.0, 0.496], ["N", 0.1667, 0.1667, 0.496], ["N", 0.3333, 0.5, 0.496], ["N", 0.5, 0.8333, 0.496], ["N", 0.5, 0.3333, 0.496], ["N", 0.6667, 0.6667, 0.496], ["N", 0.8333, 1.0, 0.496], ["N", 0.6667, 0.1667, 0.496], ["N", 0.8333, 0.5, 0.496], ["N", 0.0, 0.8333, 0.496], ["N", 1.0, 0.3333, 0.496], ["Ga", 0.1667, 0.6667, 0.4523], ["Ga", 0.3333, 1.0, 0.4523], ["Ga", 0.1667, 0.1667, 0.4523], ["Ga", 0.3333, 0.5, 0.4523], ["Ga", 0.5, 0.8333, 0.4523], ["Ga", 0.5, 0.3333, 0.4523], ["Ga", 0.6667, 0.6667, 0.4523], ["Ga", 0.8333, 1.0, 0.4523], ["Ga", 0.6667, 0.1667, 0.4523], ["Ga", 0.8333, 0.5, 0.4523], ["Ga", 0.0, 0.8333, 0.4523], ["Ga", 1.0, 0.3333, 0.4523], ["N", 0.0, 0.5, 0.438], ["N", 0.1667, 0.8333, 0.438], ["N", 0.0, 0.0, 0.438], ["N", 0.1667, 0.3333, 0.438], ["N", 0.3333, 0.6667, 0.438], ["N", 0.3333, 0.1667, 0.438], ["N", 0.5, 0.5, 0.438], ["N", 0.6667, 0.8333, 0.438], ["N", 0.5, 0.0, 0.438], ["N", 0.6667, 0.3333, 0.438], ["N", 0.8333, 0.6667, 0.438], ["N", 0.8333, 0.1667, 0.438], ["Ga", 0.0, 0.5, 0.3943], ["Ga", 0.1667, 0.8333, 0.3943], ["Ga", 0.0, 0.0, 0.3943], ["Ga", 0.1667, 0.3333, 0.3943], ["Ga", 0.3333, 0.6667, 0.3943], ["Ga", 0.3333, 0.1667, 0.3943], ["Ga", 0.5, 0.5, 0.3943], ["Ga", 0.6667, 0.8333, 0.3943], ["Ga", 0.5, 0.0, 0.3943], ["Ga", 0.6667, 0.3333, 0.3943], ["Ga", 0.8333, 0.6667, 0.3943], ["Ga", 0.8333, 0.1667, 0.3943], ["N", 0.1667, 0.6667, 0.38], ["N", 0.3333, 1.0, 0.38], ["N", 0.1667, 0.1667, 0.38], ["N", 0.3333, 0.5, 0.38], ["N", 0.5, 0.8333, 0.38], ["N", 0.5, 0.3333, 0.38], ["N", 0.6667, 0.6667, 0.38], ["N", 0.8333, 1.0, 0.38], ["N", 0.6667, 0.1667, 0.38], ["N", 0.8333, 0.5, 0.38], ["N", 0.0, 0.8333, 0.38], ["N", 1.0, 0.3333, 0.38], ["H", 0.3333, 1.0, 0.3573], ["H", 0.1667, 0.1667, 0.3573], ["H", 0.3333, 0.5, 0.3573], ["H", 0.5, 0.8333, 0.3573], ["H", 0.6667, 0.6667, 0.3573], ["H", 0.6667, 0.1667, 0.3573], ["H", 0.8333, 0.5, 0.3573], ["H", 0.0, 0.8333, 0.3573], ["H", 1.0, 0.3333, 0.3573], ["Ga", 0.0016, 0.5032, 0.9991], ["Ga", 0.166, 0.834, 0.0011], ["Ga", 0.0031, 0.0065, 0.9992], ["Ga", 0.1662, 0.3378, 0.0028], ["Ga", 0.336, 0.6698, 0.0032], ["Ga", 0.3357, 0.1682, 0.0005], ["Ga", 0.5004, 0.5006, 0.0016], ["Ga", 0.6706, 0.8369, 0.0007], ["Ga", 0.5037, 0.0089, 0.0018], ["Ga", 0.667, 0.3376, 0.9991], ["Ga", 0.8353, 0.675, 0.9984], ["Ga", 0.8356, 0.1725, 0.9993], ["N", 0.1671, 0.6659, 0.0152], ["N", 0.3333, 0.9999, 0.0152], ["N", 0.1689, 0.17, 0.0141], ["N", 0.3351, 0.5024, 0.0156], ["N", 0.5043, 0.8394, 0.0144], ["N", 0.502, 0.3349, 0.015], ["N", 0.6666, 0.6694, 0.0148], ["N", 0.8359, 0.0057, 0.0139], ["N", 0.6713, 0.1745, 0.0147], ["N", 0.8351, 0.5067, 0.0126], ["N", 0.9989, 0.8395, 0.0142], ["N", 0.9992, 0.3375, 0.0153], ["Ga", 0.1659, 0.6659, 0.0583], ["Ga", 0.3331, 0.9996, 0.0583], ["Ga", 0.1668, 0.1663, 0.0579], ["Ga", 0.3339, 0.5001, 0.0588], ["Ga", 0.5012, 0.8345, 0.0582], ["Ga", 0.5007, 0.3333, 0.0581], ["Ga", 0.6671, 0.6671, 0.058], ["Ga", 0.8341, 0.0012, 0.0576], ["Ga", 0.6681, 0.1684, 0.058], ["Ga", 0.8337, 0.5012, 0.0569], ["Ga", 0.9993, 0.834, 0.0576], ["Ga", 0.9993, 0.3341, 0.0582], ["N", 0.0, 0.5, 0.0722], ["N", 0.1667, 0.8333, 0.0722], ["N", 0.0, 0.0, 0.0722], ["N", 0.1667, 0.3333, 0.0722], ["N", 0.3333, 0.6667, 0.0722], ["N", 0.3333, 0.1667, 0.0722], ["N", 0.5, 0.5, 0.0722], ["N", 0.6667, 0.8333, 0.0722], ["N", 0.5, 0.0, 0.0722], ["N", 0.6667, 0.3333, 0.0722], ["N", 0.8333, 0.6667, 0.0722], ["N", 0.8333, 0.1667, 0.0722], ["Ga", 0.0, 0.5, 0.1159], ["Ga", 0.1667, 0.8333, 0.1159], ["Ga", 0.0, 0.0, 0.1159], ["Ga", 0.1667, 0.3333, 0.1159], ["Ga", 0.3333, 0.6667, 0.1159], ["Ga", 0.3333, 0.1667, 0.1159], ["Ga", 0.5, 0.5, 0.1159], ["Ga", 0.6667, 0.8333, 0.1159], ["Ga", 0.5, 0.0, 0.1159], ["Ga", 0.6667, 0.3333, 0.1159], ["Ga", 0.8333, 0.6667, 0.1159], ["Ga", 0.8333, 0.1667, 0.1159], ["N", 0.1667, 0.6667, 0.1302], ["N", 0.3333, 1.0, 0.1302], ["N", 0.1667, 0.1667, 0.1302], ["N", 0.3333, 0.5, 0.1302], ["N", 0.5, 0.8333, 0.1302], ["N", 0.5, 0.3333, 0.1302], ["N", 0.6667, 0.6667, 0.1302], ["N", 0.8333, 1.0, 0.1302], ["N", 0.6667, 0.1667, 0.1302], ["N", 0.8333, 0.5, 0.1302], ["N", 0.0, 0.8333, 0.1302], ["N", 1.0, 0.3333, 0.1302], ["Ga", 0.1667, 0.6667, 0.1739], ["Ga", 0.3333, 1.0, 0.1739], ["Ga", 0.1667, 0.1667, 0.1739], ["Ga", 0.3333, 0.5, 0.1739], ["Ga", 0.5, 0.8333, 0.1739], ["Ga", 0.5, 0.3333, 0.1739], ["Ga", 0.6667, 0.6667, 0.1739], ["Ga", 0.8333, 1.0, 0.1739], ["Ga", 0.6667, 0.1667, 0.1739], ["Ga", 0.8333, 0.5, 0.1739], ["Ga", 0.0, 0.8333, 0.1739], ["Ga", 1.0, 0.3333, 0.1739], ["N", 0.0, 0.5, 0.1882], ["N", 0.1667, 0.8333, 0.1882], ["N", 0.0, 0.0, 0.1882], ["N", 0.1667, 0.3333, 0.1882], ["N", 0.3333, 0.6667, 0.1882], ["N", 0.3333, 0.1667, 0.1882], ["N", 0.5, 0.5, 0.1882], ["N", 0.6667, 0.8333, 0.1882], ["N", 0.5, 0.0, 0.1882], ["N", 0.6667, 0.3333, 0.1882], ["N", 0.8333, 0.6667, 0.1882], ["N", 0.8333, 0.1667, 0.1882], ["Ga", 0.0, 0.5, 0.2319], ["Ga", 0.1667, 0.8333, 0.2319], ["Ga", 0.0, 0.0, 0.2319], ["Ga", 0.1667, 0.3333, 0.2319], ["Ga", 0.3333, 0.6667, 0.2319], ["Ga", 0.3333, 0.1667, 0.2319], ["Ga", 0.5, 0.5, 0.2319], ["Ga", 0.6667, 0.8333, 0.2319], ["Ga", 0.5, 0.0, 0.2319], ["Ga", 0.6667, 0.3333, 0.2319], ["Ga", 0.8333, 0.6667, 0.2319], ["Ga", 0.8333, 0.1667, 0.2319], ["N", 0.1667, 0.6667, 0.2461], ["N", 0.3333, 1.0, 0.2461], ["N", 0.1667, 0.1667, 0.2461], ["N", 0.3333, 0.5, 0.2461], ["N", 0.5, 0.8333, 0.2461], ["N", 0.5, 0.3333, 0.2461], ["N", 0.6667, 0.6667, 0.2461], ["N", 0.8333, 1.0, 0.2461], ["N", 0.6667, 0.1667, 0.2461], ["N", 0.8333, 0.5, 0.2461], ["N", 0.0, 0.8333, 0.2461], ["N", 1.0, 0.3333, 0.2461], ["H", 0.3333, 1.0, 0.2689], ["H", 0.1667, 0.1667, 0.2689], ["H", 0.3333, 0.5, 0.2689], ["H", 0.5, 0.8333, 0.2689], ["H", 0.6667, 0.6667, 0.2689], ["H", 0.6667, 0.1667, 0.2689], ["H", 0.8333, 0.5, 0.2689], ["H", 0.0, 0.8333, 0.2689], ["H", 1.0, 0.3333, 0.2689], ["O", 0.0051, 0.9917, 0.6676], ["O", 0.3367, 0.8832, 0.9231], ["Sn", 0.6942, 0.3167, 0.7564], ["O", 0.8821, 0.2413, 0.8436], ["O", 0.5049, 0.3422, 0.9105], ["Sn", 0.2328, 0.8867, 0.8833], ["O", 0.1607, 0.3546, 0.9618], ["Zr", 0.0433, 0.1584, 0.8239], ["O", 0.022, 0.6182, 0.8401], ["O", 0.2922, 0.9463, 0.8184], ["O", 0.3558, 0.8248, 0.8655], ["O", 0.0679, 0.5511, 0.7839], ["O", 0.158, 0.7292, 0.72], ["O", 0.9954, 0.4738, 0.6673], ["Sn", 0.5323, 0.6916, 0.6942], ["O", 0.0008, 0.4983, 0.9567], ["O", 0.3766, 0.6977, 0.6673], ["O", 0.6267, 0.6135, 0.7203], ["O", 0.6844, 0.8335, 0.6663], ["O", 0.6576, 0.1206, 0.7656], ["Zr", 0.1434, 0.2987, 0.7547], ["O", 0.1215, 0.438, 0.7281], ["Zr", 0.4689, 0.1498, 0.9296], ["O", 0.6114, 0.0585, 0.8417], ["O", 0.0725, 0.7076, 0.9015], ["O", 0.8968, 0.8556, 0.7186], ["Sn", 0.8336, 0.8662, 0.9325], ["O", 0.1314, 0.3823, 0.8283], ["Sn", 0.9876, 0.4414, 0.8211], ["Sn", 0.7566, 0.1275, 0.806], ["O", 0.9929, 0.0236, 0.957], ["Zr", 0.745, 0.0995, 0.8785], ["O", 0.3438, 0.6738, 0.9612], ["O", 0.0673, 0.8604, 0.8606], ["O", 0.403, 0.726, 0.7229], ["Sn", 0.8014, 0.6933, 0.751], ["O", 0.3722, 0.4721, 0.8603], ["Zr", 0.6933, 0.5074, 0.692], ["O", 0.5957, 0.9025, 0.8995], ["O", 0.4578, 0.284, 0.8408], ["O", 0.4863, 0.4875, 0.9607], ["Zr", 0.6323, 0.4281, 0.8157], ["Zr", 0.5063, 0.8635, 0.9376], ["O", 0.6125, 0.9161, 0.7956], ["O", 0.6662, 0.3419, 0.9572], ["O", 0.8411, 0.0021, 0.8313], ["Zr", 0.0238, 0.7911, 0.6978], ["O", 0.5095, 0.2447, 0.7874], ["Sn", 0.3277, 0.4856, 0.9357], ["Sn", 0.1767, 0.1549, 0.693], ["O", 0.1855, 0.9851, 0.707], ["O", 0.3533, 0.1534, 0.9609], ["Zr", 0.3252, 0.8267, 0.6925], ["O", 0.8383, 0.1474, 0.6697], ["Sn", 0.0185, 0.2048, 0.9311], ["Zr", 0.9658, 0.3309, 0.6968], ["O", 0.8083, 0.5002, 0.9106], ["Zr", 0.0575, 0.8184, 0.8126], ["O", 0.7838, 0.7202, 0.9009], ["Zr", 0.4319, 0.8643, 0.8215], ["Zr", 0.5423, 0.9166, 0.7509], ["Sn", 0.4969, 0.1624, 0.6915], ["O", 0.6616, 0.1802, 0.9074], ["Zr", 0.6517, 0.5328, 0.9267], ["O", 0.4562, 0.0009, 0.721], ["O", 0.8489, 0.7329, 0.8305], ["O", 0.3513, 0.1892, 0.6679], ["O", 0.1189, 0.7903, 0.963], ["O", 0.7969, 0.6893, 0.9583], ["O", 0.473, 0.0026, 0.6653], ["O", 0.7885, 0.3346, 0.8011], ["O", 0.9811, 0.7595, 0.7735], ["O", 0.2163, 0.2983, 0.9114], ["Sn", 0.3367, 0.483, 0.8137], ["O", 0.1905, 0.1626, 0.8516], ["O", 0.0983, 0.0166, 0.8038], ["O", 0.5336, 0.5308, 0.6684], ["O", 0.6636, 0.8962, 0.7202], ["O", 0.9938, 0.1582, 0.7179], ["O", 0.3614, 0.8069, 0.7761], ["O", 0.8618, 0.6008, 0.7194], ["O", 0.9594, 0.1981, 0.7851], ["O", 0.7253, 0.7885, 0.7741], ["O", 0.9362, 0.2937, 0.9035], ["O", 0.3331, 0.6531, 0.8282], ["O", 0.8583, 0.2027, 0.9585], ["O", 0.1504, 0.302, 0.6699], ["Zr", 0.8409, 0.9835, 0.6964], ["Zr", 0.4183, 0.6718, 0.8737], ["O", 0.5771, 0.7887, 0.848], ["O", 0.2893, 0.5029, 0.771], ["O", 0.6734, 0.854, 0.9586], ["O", 0.5742, 0.3184, 0.721], ["O", 0.6504, 0.3268, 0.6663], ["Zr", 0.7127, 0.7932, 0.8173], ["Sn", 0.8267, 0.3469, 0.9314], ["Sn", 0.1614, 0.6756, 0.9366], ["O", 0.8265, 0.3239, 0.7248], ["O", 0.1671, 0.8052, 0.6642], ["O", 0.2641, 0.2602, 0.7303], ["O", 0.8498, 0.6644, 0.6659], ["O", 0.2554, 0.593, 0.9098], ["O", 0.7179, 0.5005, 0.7725], ["Zr", 0.2084, 0.6242, 0.7535], ["O", 0.549, 0.557, 0.8125], ["O", 0.3338, 0.0906, 0.8935], ["O", 0.5034, 0.6069, 0.9111], ["Zr", 0.3255, 0.1467, 0.8101], ["Zr", 0.8964, 0.6474, 0.8716], ["Zr", 0.3458, 0.2869, 0.878], ["O", 0.5351, 0.0311, 0.9608], ["O", 0.8799, 0.0341, 0.9058], ["O", 0.2507, 0.2784, 0.7961], ["O", 0.7422, 0.4751, 0.8524]]}, "structure_after_r2scan": {"lattice_angstrom": [[9.567, 5.524, 0.0], [-9.567, 5.524, 0.0], [0.0, 0.0, 44.807]], "sites_fractional": [["Ga", 0.0007, 0.4951, 0.6271], ["Ga", 0.1667, 0.8287, 0.624], ["Ga", 0.0008, 0.9964, 0.6257], ["Ga", 0.1644, 0.3267, 0.6288], ["Ga", 0.3368, 0.6651, 0.6258], ["Ga", 0.3357, 0.166, 0.6257], ["Ga", 0.502, 0.4999, 0.6268], ["Ga", 0.6688, 0.8303, 0.6249], ["Ga", 0.4994, 0.9979, 0.6244], ["Ga", 0.6677, 0.3303, 0.6248], ["Ga", 0.8352, 0.6647, 0.625], ["Ga", 0.8346, 0.1619, 0.6278], ["N", 0.1684, 0.6611, 0.6116], ["N", 0.3326, 0.9989, 0.611], ["N", 0.1683, 0.1637, 0.6123], ["N", 0.3323, 0.4953, 0.6133], ["N", 0.5024, 0.8326, 0.6113], ["N", 0.5009, 0.3332, 0.6117], ["N", 0.6678, 0.6638, 0.611], ["N", 0.8351, 0.9977, 0.6117], ["N", 0.669, 0.1637, 0.6122], ["N", 0.8349, 0.4967, 0.6116], ["N", 0.001, 0.8311, 0.6111], ["N", 0.0002, 0.3276, 0.6124], ["Ga", 0.1666, 0.665, 0.5683], ["Ga", 0.3331, 0.0003, 0.5678], ["Ga", 0.1669, 0.1668, 0.5687], ["Ga", 0.3327, 0.4987, 0.5691], ["Ga", 0.5003, 0.8332, 0.568], ["Ga", 0.5, 0.3338, 0.5683], ["Ga", 0.6667, 0.6661, 0.568], ["Ga", 0.8337, 0.0003, 0.5684], ["Ga", 0.6679, 0.1665, 0.5684], ["Ga", 0.834, 0.4997, 0.5683], ["Ga", 0.9999, 0.8333, 0.5679], ["Ga", 0.0002, 0.3324, 0.5691], ["N", 0.0, 0.5, 0.5539], ["N", 0.1667, 0.8333, 0.5539], ["N", 0.0, 0.0, 0.5539], ["N", 0.1667, 0.3333, 0.5539], ["N", 0.3333, 0.6667, 0.5539], ["N", 0.3333, 0.1667, 0.5539], ["N", 0.5, 0.5, 0.5539], ["N", 0.6667, 0.8333, 0.5539], ["N", 0.5, 0.0, 0.5539], ["N", 0.6667, 0.3333, 0.5539], ["N", 0.8333, 0.6667, 0.5539], ["N", 0.8333, 0.1667, 0.5539], ["Ga", 0.0, 0.5, 0.5103], ["Ga", 0.1667, 0.8333, 0.5103], ["Ga", 0.0, 0.0, 0.5103], ["Ga", 0.1667, 0.3333, 0.5103], ["Ga", 0.3333, 0.6667, 0.5103], ["Ga", 0.3333, 0.1667, 0.5103], ["Ga", 0.5, 0.5, 0.5103], ["Ga", 0.6667, 0.8333, 0.5103], ["Ga", 0.5, 0.0, 0.5103], ["Ga", 0.6667, 0.3333, 0.5103], ["Ga", 0.8333, 0.6667, 0.5103], ["Ga", 0.8333, 0.1667, 0.5103], ["N", 0.1667, 0.6667, 0.496], ["N", 0.3333, 1.0, 0.496], ["N", 0.1667, 0.1667, 0.496], ["N", 0.3333, 0.5, 0.496], ["N", 0.5, 0.8333, 0.496], ["N", 0.5, 0.3333, 0.496], ["N", 0.6667, 0.6667, 0.496], ["N", 0.8333, 1.0, 0.496], ["N", 0.6667, 0.1667, 0.496], ["N", 0.8333, 0.5, 0.496], ["N", 0.0, 0.8333, 0.496], ["N", 1.0, 0.3333, 0.496], ["Ga", 0.1667, 0.6667, 0.4523], ["Ga", 0.3333, 1.0, 0.4523], ["Ga", 0.1667, 0.1667, 0.4523], ["Ga", 0.3333, 0.5, 0.4523], ["Ga", 0.5, 0.8333, 0.4523], ["Ga", 0.5, 0.3333, 0.4523], ["Ga", 0.6667, 0.6667, 0.4523], ["Ga", 0.8333, 1.0, 0.4523], ["Ga", 0.6667, 0.1667, 0.4523], ["Ga", 0.8333, 0.5, 0.4523], ["Ga", 0.0, 0.8333, 0.4523], ["Ga", 1.0, 0.3333, 0.4523], ["N", 0.0, 0.5, 0.438], ["N", 0.1667, 0.8333, 0.438], ["N", 0.0, 0.0, 0.438], ["N", 0.1667, 0.3333, 0.438], ["N", 0.3333, 0.6667, 0.438], ["N", 0.3333, 0.1667, 0.438], ["N", 0.5, 0.5, 0.438], ["N", 0.6667, 0.8333, 0.438], ["N", 0.5, 0.0, 0.438], ["N", 0.6667, 0.3333, 0.438], ["N", 0.8333, 0.6667, 0.438], ["N", 0.8333, 0.1667, 0.438], ["Ga", 0.0, 0.5, 0.3943], ["Ga", 0.1667, 0.8333, 0.3943], ["Ga", 0.0, 0.0, 0.3943], ["Ga", 0.1667, 0.3333, 0.3943], ["Ga", 0.3333, 0.6667, 0.3943], ["Ga", 0.3333, 0.1667, 0.3943], ["Ga", 0.5, 0.5, 0.3943], ["Ga", 0.6667, 0.8333, 0.3943], ["Ga", 0.5, 0.0, 0.3943], ["Ga", 0.6667, 0.3333, 0.3943], ["Ga", 0.8333, 0.6667, 0.3943], ["Ga", 0.8333, 0.1667, 0.3943], ["N", 0.1667, 0.6667, 0.38], ["N", 0.3333, 1.0, 0.38], ["N", 0.1667, 0.1667, 0.38], ["N", 0.3333, 0.5, 0.38], ["N", 0.5, 0.8333, 0.38], ["N", 0.5, 0.3333, 0.38], ["N", 0.6667, 0.6667, 0.38], ["N", 0.8333, 1.0, 0.38], ["N", 0.6667, 0.1667, 0.38], ["N", 0.8333, 0.5, 0.38], ["N", 0.0, 0.8333, 0.38], ["N", 1.0, 0.3333, 0.38], ["H", 0.3333, 1.0, 0.3573], ["H", 0.1667, 0.1667, 0.3573], ["H", 0.3333, 0.5, 0.3573], ["H", 0.5, 0.8333, 0.3573], ["H", 0.6667, 0.6667, 0.3573], ["H", 0.6667, 0.1667, 0.3573], ["H", 0.8333, 0.5, 0.3573], ["H", 0.0, 0.8333, 0.3573], ["H", 1.0, 0.3333, 0.3573], ["Ga", 0.999, 0.5021, 0.999], ["Ga", 0.1631, 0.8327, 0.0009], ["Ga", 0.0007, 0.0054, 0.9988], ["Ga", 0.1638, 0.337, 0.0025], ["Ga", 0.3335, 0.6689, 0.003], ["Ga", 0.3333, 0.1674, 1.0], ["Ga", 0.4979, 0.4997, 0.0014], ["Ga", 0.668, 0.8362, 0.0005], ["Ga", 0.5014, 0.0084, 0.0018], ["Ga", 0.6647, 0.337, 0.999], ["Ga", 0.8322, 0.6737, 0.9981], ["Ga", 0.8332, 0.1717, 0.9994], ["N", 0.1647, 0.665, 0.0151], ["N", 0.3309, 0.9993, 0.0149], ["N", 0.1665, 0.1692, 0.0138], ["N", 0.3329, 0.5018, 0.0154], ["N", 0.5021, 0.8389, 0.0143], ["N", 0.4996, 0.334, 0.0148], ["N", 0.6642, 0.6688, 0.0146], ["N", 0.8338, 0.0047, 0.0137], ["N", 0.6693, 0.174, 0.0146], ["N", 0.8331, 0.5061, 0.0126], ["N", 0.9967, 0.8386, 0.0139], ["N", 0.9973, 0.3369, 0.0152], ["Ga", 0.1656, 0.6659, 0.0582], ["Ga", 0.3328, 0.9997, 0.0581], ["Ga", 0.1665, 0.1662, 0.0577], ["Ga", 0.3336, 0.5, 0.0587], ["Ga", 0.5009, 0.8345, 0.0582], ["Ga", 0.5003, 0.3331, 0.058], ["Ga", 0.6668, 0.667, 0.0579], ["Ga", 0.8339, 0.0011, 0.0575], ["Ga", 0.6678, 0.1684, 0.0579], ["Ga", 0.8334, 0.5011, 0.0569], ["Ga", 0.9989, 0.8339, 0.0575], ["Ga", 0.9991, 0.3341, 0.0582], ["N", 0.0, 0.5, 0.0722], ["N", 0.1667, 0.8333, 0.0722], ["N", 0.0, 0.0, 0.0722], ["N", 0.1667, 0.3333, 0.0722], ["N", 0.3333, 0.6667, 0.0722], ["N", 0.3333, 0.1667, 0.0722], ["N", 0.5, 0.5, 0.0722], ["N", 0.6667, 0.8333, 0.0722], ["N", 0.5, 0.0, 0.0722], ["N", 0.6667, 0.3333, 0.0722], ["N", 0.8333, 0.6667, 0.0722], ["N", 0.8333, 0.1667, 0.0722], ["Ga", 0.0, 0.5, 0.1159], ["Ga", 0.1667, 0.8333, 0.1159], ["Ga", 0.0, 0.0, 0.1159], ["Ga", 0.1667, 0.3333, 0.1159], ["Ga", 0.3333, 0.6667, 0.1159], ["Ga", 0.3333, 0.1667, 0.1159], ["Ga", 0.5, 0.5, 0.1159], ["Ga", 0.6667, 0.8333, 0.1159], ["Ga", 0.5, 0.0, 0.1159], ["Ga", 0.6667, 0.3333, 0.1159], ["Ga", 0.8333, 0.6667, 0.1159], ["Ga", 0.8333, 0.1667, 0.1159], ["N", 0.1667, 0.6667, 0.1302], ["N", 0.3333, 1.0, 0.1302], ["N", 0.1667, 0.1667, 0.1302], ["N", 0.3333, 0.5, 0.1302], ["N", 0.5, 0.8333, 0.1302], ["N", 0.5, 0.3333, 0.1302], ["N", 0.6667, 0.6667, 0.1302], ["N", 0.8333, 1.0, 0.1302], ["N", 0.6667, 0.1667, 0.1302], ["N", 0.8333, 0.5, 0.1302], ["N", 0.0, 0.8333, 0.1302], ["N", 1.0, 0.3333, 0.1302], ["Ga", 0.1667, 0.6667, 0.1739], ["Ga", 0.3333, 1.0, 0.1739], ["Ga", 0.1667, 0.1667, 0.1739], ["Ga", 0.3333, 0.5, 0.1739], ["Ga", 0.5, 0.8333, 0.1739], ["Ga", 0.5, 0.3333, 0.1739], ["Ga", 0.6667, 0.6667, 0.1739], ["Ga", 0.8333, 1.0, 0.1739], ["Ga", 0.6667, 0.1667, 0.1739], ["Ga", 0.8333, 0.5, 0.1739], ["Ga", 0.0, 0.8333, 0.1739], ["Ga", 1.0, 0.3333, 0.1739], ["N", 0.0, 0.5, 0.1882], ["N", 0.1667, 0.8333, 0.1882], ["N", 0.0, 0.0, 0.1882], ["N", 0.1667, 0.3333, 0.1882], ["N", 0.3333, 0.6667, 0.1882], ["N", 0.3333, 0.1667, 0.1882], ["N", 0.5, 0.5, 0.1882], ["N", 0.6667, 0.8333, 0.1882], ["N", 0.5, 0.0, 0.1882], ["N", 0.6667, 0.3333, 0.1882], ["N", 0.8333, 0.6667, 0.1882], ["N", 0.8333, 0.1667, 0.1882], ["Ga", 0.0, 0.5, 0.2319], ["Ga", 0.1667, 0.8333, 0.2319], ["Ga", 0.0, 0.0, 0.2319], ["Ga", 0.1667, 0.3333, 0.2319], ["Ga", 0.3333, 0.6667, 0.2319], ["Ga", 0.3333, 0.1667, 0.2319], ["Ga", 0.5, 0.5, 0.2319], ["Ga", 0.6667, 0.8333, 0.2319], ["Ga", 0.5, 0.0, 0.2319], ["Ga", 0.6667, 0.3333, 0.2319], ["Ga", 0.8333, 0.6667, 0.2319], ["Ga", 0.8333, 0.1667, 0.2319], ["N", 0.1667, 0.6667, 0.2461], ["N", 0.3333, 1.0, 0.2461], ["N", 0.1667, 0.1667, 0.2461], ["N", 0.3333, 0.5, 0.2461], ["N", 0.5, 0.8333, 0.2461], ["N", 0.5, 0.3333, 0.2461], ["N", 0.6667, 0.6667, 0.2461], ["N", 0.8333, 1.0, 0.2461], ["N", 0.6667, 0.1667, 0.2461], ["N", 0.8333, 0.5, 0.2461], ["N", 0.0, 0.8333, 0.2461], ["N", 1.0, 0.3333, 0.2461], ["H", 0.3333, 1.0, 0.2689], ["H", 0.1667, 0.1667, 0.2689], ["H", 0.3333, 0.5, 0.2689], ["H", 0.5, 0.8333, 0.2689], ["H", 0.6667, 0.6667, 0.2689], ["H", 0.6667, 0.1667, 0.2689], ["H", 0.8333, 0.5, 0.2689], ["H", 0.0, 0.8333, 0.2689], ["H", 1.0, 0.3333, 0.2689], ["O", 0.9994, 0.9861, 0.6673], ["O", 0.3329, 0.8824, 0.9221], ["Sn", 0.6855, 0.306, 0.7563], ["O", 0.8788, 0.2302, 0.8434], ["O", 0.4984, 0.3357, 0.9098], ["Sn", 0.2269, 0.8811, 0.8826], ["O", 0.1558, 0.3516, 0.9615], ["Zr", 0.0374, 0.1552, 0.8233], ["O", 0.0154, 0.6112, 0.8398], ["O", 0.2843, 0.9398, 0.8181], ["O", 0.3483, 0.817, 0.8648], ["O", 0.0571, 0.5449, 0.7837], ["O", 0.151, 0.7225, 0.7197], ["O", 0.9905, 0.4676, 0.667], ["Sn", 0.527, 0.687, 0.6941], ["O", 0.9961, 0.496, 0.9565], ["O", 0.372, 0.6937, 0.667], ["O", 0.6172, 0.6049, 0.72], ["O", 0.6797, 0.8269, 0.6659], ["O", 0.653, 0.1112, 0.7654], ["Zr", 0.138, 0.2934, 0.7542], ["O", 0.1123, 0.4317, 0.7281], ["Zr", 0.459, 0.143, 0.9291], ["O", 0.607, 0.0507, 0.8417], ["O", 0.0682, 0.702, 0.901], ["O", 0.8843, 0.8451, 0.7181], ["Sn", 0.8262, 0.8609, 0.9323], ["O", 0.1253, 0.3794, 0.8266], ["Sn", 0.9785, 0.4341, 0.8208], ["Sn", 0.7516, 0.1165, 0.8058], ["O", 0.987, 0.0196, 0.9565], ["Zr", 0.7361, 0.094, 0.8792], ["O", 0.3402, 0.6715, 0.9611], ["O", 0.0607, 0.8533, 0.8602], ["O", 0.3951, 0.7182, 0.7228], ["Sn", 0.7897, 0.6833, 0.751], ["O", 0.3624, 0.4646, 0.8592], ["Zr", 0.6862, 0.5008, 0.6916], ["O", 0.5884, 0.8988, 0.8998], ["O", 0.4492, 0.2772, 0.8402], ["O", 0.4807, 0.4845, 0.9605], ["Zr", 0.6252, 0.4182, 0.8156], ["Zr", 0.4998, 0.8614, 0.9379], ["O", 0.6006, 0.9058, 0.7958], ["O", 0.6616, 0.3408, 0.9571], ["O", 0.8354, 0.993, 0.8273], ["Zr", 0.0161, 0.7843, 0.6982], ["O", 0.5019, 0.2343, 0.7869], ["Sn", 0.3222, 0.4815, 0.9356], ["Sn", 0.1703, 0.1485, 0.6928], ["O", 0.1726, 0.9778, 0.7082], ["O", 0.3455, 0.1521, 0.9602], ["Zr", 0.319, 0.8203, 0.6924], ["O", 0.8341, 0.1422, 0.6692], ["Sn", 0.0117, 0.2001, 0.9311], ["Zr", 0.9591, 0.3243, 0.6965], ["O", 0.8018, 0.4945, 0.9102], ["Zr", 0.0493, 0.8118, 0.8121], ["O", 0.7777, 0.7149, 0.9008], ["Zr", 0.4224, 0.8608, 0.821], ["Zr", 0.5342, 0.9067, 0.751], ["Sn", 0.4931, 0.1558, 0.6914], ["O", 0.654, 0.1761, 0.9076], ["Zr", 0.6442, 0.5262, 0.9266], ["O", 0.4482, 0.993, 0.7209], ["O", 0.8431, 0.7262, 0.83], ["O", 0.3448, 0.1782, 0.6681], ["O", 0.1199, 0.7906, 0.9625], ["O", 0.7925, 0.6862, 0.958], ["O", 0.4708, 0.997, 0.6652], ["O", 0.7809, 0.3237, 0.8013], ["O", 0.971, 0.7549, 0.773], ["O", 0.2086, 0.2946, 0.911], ["Sn", 0.3318, 0.4777, 0.8127], ["O", 0.1808, 0.1574, 0.8515], ["O", 0.0943, 0.0111, 0.8033], ["O", 0.5276, 0.5256, 0.668], ["O", 0.6537, 0.8893, 0.719], ["O", 0.9881, 0.152, 0.7175], ["O", 0.3513, 0.8025, 0.7753], ["O", 0.8524, 0.5925, 0.7194], ["O", 0.9543, 0.1919, 0.7837], ["O", 0.7089, 0.7764, 0.7732], ["O", 0.929, 0.289, 0.9036], ["O", 0.3371, 0.6522, 0.827], ["O", 0.8531, 0.1995, 0.9584], ["O", 0.1459, 0.2957, 0.6694], ["Zr", 0.8347, 0.9771, 0.6962], ["Zr", 0.4137, 0.6651, 0.8731], ["O", 0.5802, 0.7786, 0.85], ["O", 0.2834, 0.4986, 0.7703], ["O", 0.6674, 0.8509, 0.9583], ["O", 0.5673, 0.3102, 0.7209], ["O", 0.6454, 0.3206, 0.6661], ["Zr", 0.7041, 0.7821, 0.8169], ["Sn", 0.8207, 0.3433, 0.9316], ["Sn", 0.1568, 0.672, 0.9363], ["O", 0.8147, 0.312, 0.7239], ["O", 0.1624, 0.8032, 0.6644], ["O", 0.2591, 0.2566, 0.7295], ["O", 0.8433, 0.6568, 0.6658], ["O", 0.2516, 0.5894, 0.9098], ["O", 0.7107, 0.4901, 0.7724], ["Zr", 0.1989, 0.6176, 0.7534], ["O", 0.5429, 0.5473, 0.812], ["O", 0.3255, 0.0849, 0.8927], ["O", 0.4965, 0.5955, 0.9101], ["Zr", 0.3172, 0.1396, 0.8095], ["Zr", 0.89, 0.6408, 0.8716], ["Zr", 0.3374, 0.2816, 0.8775], ["O", 0.5277, 0.0286, 0.9606], ["O", 0.8729, 0.0286, 0.9055], ["O", 0.2434, 0.2728, 0.7955], ["O", 0.7376, 0.4684, 0.8519]]}, "definitions": "The barrier for holes is the channel's valence edge less the insulator's, and that for electrons is the insulator's conduction edge less the channel's. By our own rule, the glass's valence edge passes over one filled level for every 20 anions, which in oxides usually puts it 0.2 to 0.7 eV under the highest, and with nitrogen can put it further. Its conduction edge passes over up to as many empty levels that are spread over fewer than ten atoms.", "run_times": ["r²SCAN and HSE06 on the channel's crystal (4 atoms): 11 s on 16 vCPUs (Intel Xeon).", "melt, quench and vibrations of the glass with PET-MAD, 6 runs (105 atoms): 2,635 to 2,782 s each on 4 vCPUs (AMD EPYC).", "r²SCAN relaxation of the glass in the DFT code, 6 runs (105 atoms): 156 to 496 s each on 16 vCPUs (AMD EPYC, Intel Xeon).", "levels of the glass in the DFT code, once with HSE06 and twice with dielectric-dependent PBE0, 6 runs (105 atoms): 268 to 823 s each on 16 vCPUs (AMD EPYC, Intel Xeon).", "melt and quench of the insulator on the channel with PET-MAD, 10 runs (282 atoms): 1,412 to 3,982 s each on 16 vCPUs (AMD EPYC).", "r²SCAN relaxation of the stack in the DFT code, 10 runs (372 atoms): 296 to 666 s each on 16 vCPUs (AMD EPYC, Intel Xeon)."]}